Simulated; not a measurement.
{"formula": "Sm3InS6", "space_group": "Pnnm", "property": "band gap under pressure", "method": {"name": "r²SCAN, from cells of slightly less and more volume with the shape and atoms relaxed, at 0 K", "program": "our DFT code", "known_error": "In our tests of r²SCAN on nine mostly stiff crystals without moments, the gap's dE/d ln V was on average 1.0 eV from the measured one and its dE/dP 7 meV per GPa, though a soft crystal's error per GPa can be many times that; none of those tests used our PAW files with 4f in the core."}, "notes": ["With 4f held in the core, the band edges are those of the other electrons, and the real crystal may have a 4f level between them.", "The remaining notes are on the crystal's structure and ground state.", "Sm is calculated as trivalent, with its 4f electrons held in the core, so their moment and levels are left out. Its PAW file is pslibrary's, regenerated with an added f projector that was set by agreement with VASP.", "Sm's empty 4f level may really lie below the conduction band, and narrow the gap.", "The gap in r²SCAN is typically 20 to 30% too narrow, by our tests."], "values": {"gap_slope_with_pressure_meV_per_GPa": -27.0, "gap_slope_with_log_volume_eV": 2.25, "least_direct_gap_slope_with_log_volume_eV": 2.25, "hydrostatic_bulk_modulus_GPa": 83.4}, "structure": {"cell": {"a": 13.709, "b": 16.65, "c": 3.918}, "sites": [["Sm", "4g", 0.2482, 0.1059, 0], ["Sm", "4g", 0.311, 0.8538, 0], ["Sm", "4g", 0.4597, 0.2768, 0], ["In", "2a", 0, 0, 0], ["In", "2c", 0, 0.5, 0], ["S", "4g", 0.1114, 0.2528, 0], ["S", "4g", 0.1121, 0.885, 0], ["S", "4g", 0.182, 0.7135, 0], ["S", "4g", 0.1896, 0.4801, 0], ["S", "4g", 0.4054, 0.584, 0], ["S", "4g", 0.4794, 0.1034, 0]], "relaxed_in": "r²SCAN", "starting_structure": "a measured one from the Crystallography Open Database"}, "ground_state": {"method": "r²SCAN", "program": "our DFT code", "energy_above_hull_meV_per_atom": 0, "band_gap_eV": 1.28, "magnetic_order_without_4f_moments": "none"}, "notes_on_the_results": {"notes": ["With 2% less and more volume (steps of 0.02 in ln V), and the shape and atoms relaxed, the pressure changes by +1.74 and −1.60 GPa, which is a bulk modulus of 83.4 GPa. Each 1% of volume changes a by 0.38%, b by 0.30% and c by 0.32%.", "The r²SCAN gap changes by −46 meV when squeezed and by +44 meV when stretched, so dE/d ln V is 2.25 eV and dE/dP is −27.0 meV per GPa.", "The gap stays direct, so the least direct gap has nearly the same slope."]}, "run_times": {"this_property": ["Our DFT code, r²SCAN relaxation in a fixed cell, 6 runs (40 atoms, 60 k-points): from 33 s (3 steps) to 1.8 min (4 steps) on 16 vCPUs, summing to 6.9 min.", "Our DFT code, r²SCAN single point with band energies, 3 runs (40 atoms, 12 k-points, bands at 21 k-points): 13 to 48 s each on 16 vCPUs, summing to 85 s.", "Together these used 2.2 vCPU-hours."]}}